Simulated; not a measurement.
{"formula": "ZrCrSi", "space_group": "Pnma", "property": "Raman spectrum", "method": {"name": "harmonic modes at Γ, from force constants by displacements in r²SCAN", "program": "The DFT code, with our own scripts for the modes and their symmetries", "known_error": "In our tests on 8 metals, half of 23 measured Raman lines were met within 2.1%, but three were 13 to 15% off."}, "notes": ["Only a few kinds of bond are examined in naming a mode's motion, so it may also stretch others.", "The lines' areas aren't calculated.", "Scattering by magnons is left out.", "The k-points can move a metal's low modes far: in our tests a denser mesh raised one by half in one metal, and made a large imaginary one real in another.", "The remaining notes are on the crystal's structure and ground state.", "A real form can lie above another if it is made at high pressure or temperature. DFT can also misrank two forms, as r²SCAN puts rutile above anatase, and hcp Co above bcc.", "r²SCAN puts the magnetic metals Cr, Fe and Co too low in energy beside many of their compounds, so one that has been made can seem unstable, most of all where that element is among its competing phases.", "r²SCAN can give a metal moments that are too large, or that the real one lacks, and can choose the wrong order.", "r²SCAN's large moments on Cr made several metals' volumes over 5% too large in our tests."], "caution": "Some of these results are doubtful; see the notes after them.", "structure": {"cell": {"a": 6.721, "b": 3.7, "c": 7.93}, "sites": [["Zr", "4c", 0.0324, 0.25, 0.1709], ["Cr", "4c", 0.1309, 0.25, 0.5586], ["Si", "4c", 0.2631, 0.25, 0.8643]], "relaxed_in": "r²SCAN", "starting_structure": "a calculated one from the Materials Project"}, "values": {"lines_allowed_by_symmetry": 18, "strongest_line_cm-1": null, "strongest_line_percent_of_area": null, "strongest_line_efficiency_1e-9_per_cm_per_sr": null, "total_efficiency_1e-9_per_cm_per_sr": null, "lines": [{"frequency_cm-1": 129, "symmetry": "Ag", "kinetic_energy_and_motion": "Zr 56%, Cr 31%"}, {"frequency_cm-1": 140, "symmetry": "B1g", "kinetic_energy_and_motion": "Zr 74%, Si 15%"}, {"frequency_cm-1": 146, "symmetry": "Ag", "kinetic_energy_and_motion": "Zr 65%, Si 22%"}, {"frequency_cm-1": 175, "symmetry": "B2g", "kinetic_energy_and_motion": "Zr 96%"}, {"frequency_cm-1": 175, "symmetry": "B3g", "kinetic_energy_and_motion": "Cr 70%, Zr 18%"}, {"frequency_cm-1": 189, "symmetry": "B3g", "kinetic_energy_and_motion": "Zr 82%, Cr 17%"}, {"frequency_cm-1": 192, "symmetry": "B1g", "kinetic_energy_and_motion": "Cr 82%, Zr 16%"}, {"frequency_cm-1": 193, "symmetry": "B2g", "kinetic_energy_and_motion": "Zr 67%, Cr 28%"}, {"frequency_cm-1": 198, "symmetry": "B2g", "kinetic_energy_and_motion": "Cr 63%, Zr 28%"}, {"frequency_cm-1": 198, "symmetry": "Ag", "kinetic_energy_and_motion": "Zr 50%, Cr 45%"}, {"frequency_cm-1": 230, "symmetry": "Ag", "kinetic_energy_and_motion": "Cr 78%"}, {"frequency_cm-1": 251, "symmetry": "B2g", "kinetic_energy_and_motion": "Cr 97%"}, {"frequency_cm-1": 300, "symmetry": "B2g", "kinetic_energy_and_motion": "Si 91%; stretches Cr–Si"}, {"frequency_cm-1": 341, "symmetry": "Ag", "kinetic_energy_and_motion": "Si 70%, Cr 25%; stretches Cr–Si"}, {"frequency_cm-1": 345, "symmetry": "B3g", "kinetic_energy_and_motion": "Si 87%; stretches Cr–Si"}, {"frequency_cm-1": 350, "symmetry": "B1g", "kinetic_energy_and_motion": "Si 83%; stretches Cr–Si"}, {"frequency_cm-1": 355, "symmetry": "B2g", "kinetic_energy_and_motion": "Si 90%; stretches Cr–Si"}, {"frequency_cm-1": 363, "symmetry": "Ag", "kinetic_energy_and_motion": "Si 83%; stretches Cr–Si"}], "optical_modes_by_where_symmetry_allows_them": {"Raman": "6Ag + 3B1g + 6B2g + 3B3g", "infrared": "5B1u + 2B2u + 5B3u", "neither Raman nor infrared": "3Au"}}, "ground_state": {"method": "r²SCAN", "program": "dft", "energy_above_hull_meV_per_atom": 25, "magnetic_order": "antiferromagnetic"}, "notes_on_the_results": {"notes": ["In r²SCAN the crystal has no gap, so any laser would be in resonance.", "A separate calculation of its harmonic spectrum, by frozen waves, found no imaginary mode at its own wavevectors.", "The remaining notes are on the crystal's structure and ground state.", "The crystal lies 25 meV per atom above another structure of this formula, one built by analogy with a form of ZrVSi, in space group P4/nmm."]}, "run_times": {"this_property": ["r²SCAN finite-difference Γ-point phonons with their ground state (12 atoms, 480 k-points, spin-polarised): 21 min on 16 vCPUs (AMD EPYC)."]}}